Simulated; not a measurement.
{"material": "amorphous Ti₆₀Ta₄₀ oxide", "family": "optical oxide films and glasses", "design": {"base": "Ta", "second": "Ti", "second_percent": 60, "third": null, "third_percent": 0, "fourth": null, "fourth_percent": 0}, "nominal_atomic_percent": {"O": 68.75, "Ta": 12.5, "Ti": 18.75}, "method": "One cell of this glass, which learned potentials quenched from the melt and DFT then relaxed. One cell's values scatter about the glass's. Springs kept the hot anions from pairing. So fast a quench leaves more disorder than a real glass has, and the composition may really crystallise or unmix. VASP then calculated the cells in r²SCAN+rVV10 at one k-point, without spin. A learned potential proposes how the ions follow a strain or a field, and directions in which it slides are pinned. That can leave one cell's modulus a fifth too high. The moduli are Voigt's averages, an upper bound. Neighbours are counted within 1.32 times the cation's usual distance to its three nearest anions, and their means are over the cations. The mean bond length averages each kind of bond's median. The formation energy is from the elements' crystals and molecules, with no correction. The electrons' responses are plain r²SCAN's. The spectrum is of independent electrons on a finer mesh, with the empty bands raised by HSE06's shift. Tauc's line is fitted where α is 30,000 to 200,000 per cm, and no gap is given where it ends well below the cells' lowest transitions. The index is at 633 nm, from ε∞ in a finite field, with that spectrum's dispersion.", "check_against_measurements": {"summary": "Against measurements on dense films and bulk glasses of oxides and oxynitrides, this method's mean error, and its root-mean-square error in a change, were: density 1% low and 5% (45 cases); Young's modulus 18% low and 21% (29 cases); index 1% high and 3% (34 cases); dielectric constant κ 3% low and 37% (76 cases); Tauc gap 13% low and 23% (31 cases, and 1 with no value). Over amorphous materials of all sorts, they were 1% high and 2% for 50 bond lengths, and 1% high and 13% for 53 coordination numbers. No formation energy or thermal conductivity was compared.", "properties": {"density": {"bar": "met", "least_change_taken_as_resolved": "12%"}, "Young's modulus": {"bar": "missed, with an error in a change of 21% (23% among films), against a bar of 11% and 64% for predicting no change", "least_change_taken_as_resolved": "26%"}, "refractive index": {"bar": "missed, with an error in a change of 4.1% among films, against a bar of 3.5% and 19% for predicting no change", "least_change_taken_as_resolved": "7%"}, "dielectric constant κ": {"bar": "missed, with an error in a change of 37% (45% among films), against a bar of 15% and 90% for predicting no change", "least_change_taken_as_resolved": "57%"}, "Tauc gap": {"bar": "missed, with an error in a change of 23%, against a bar of 9% and 39% for predicting no change", "least_change_taken_as_resolved": "26%"}, "mean bond length": {"bar": "missed, with an error in a change of 2.7% among films, against a bar of 2% and 22% for predicting no change", "least_change_taken_as_resolved": "4%"}, "mean coordination number": {"bar": "missed, with an error in a change of 13% (15% among films), against a bar of 10% and 69% for predicting no change", "least_change_taken_as_resolved": "17%"}}}, "atoms_in_the_cell": {"O": 66, "Ta": 12, "Ti": 18}, "density_g_per_cm3": 5.506, "youngs_modulus_gpa": 89.645, "mean_coordination": 5.433, "mean_bond_length_angstrom": 1.93, "formation_energy_ev_per_atom": -3.154, "static_dielectric_constant": 23.088, "refractive_index": 2.226, "tauc_gap_ev": 4.088, "bulk_modulus_gpa": 69.053, "shear_modulus_gpa": 34.918, "electronic_dielectric_constant": 4.701, "hse06_gap_between_levels_at_gamma_ev": 4.117, "failures": [], "structure_from_the_learned_potential": {"cubic_cell_side_angstrom": 10.751, "positions_angstrom": {"O": [[9.488, 10.002, 1.319], [1.705, 5.51, 0.817], [2.585, 0.616, 3.627], [5.858, 9.692, 0.5], [9.69, 9.279, 7.914], [1.975, 3.453, 2.835], [4.589, 1.48, 5.091], [6.154, 6.911, 4.602], [7.869, 1.36, 6.446], [6.199, 3.59, 5.823], [2.92, 2.864, 0.501], [2.86, 4.403, 4.937], [2.08, 5.557, 8.749], [9.795, 5.628, 9.844], [9.872, 7.908, 4.997], [5.514, 5.646, 7.173], [9.206, 3.694, 8.107], [1.646, 8.791, 8.303], [3.52, 9.994, 5.949], [8.602, 8.345, 10.125], [6.467, 4.039, 0.935], [0.767, 1.674, 1.365], [0.722, 3.517, 9.881], [3.884, 9.585, 9.782], [10.396, 7.272, 1.629], [6.562, 5.768, 9.636], [1.168, 8.797, 3.258], [10.695, 6.503, 7.652], [2.791, 6.432, 3.181], [0.213, 5.277, 4.217], [1.863, 2.022, 5.812], [10.341, 2.678, 4.161], [5.954, 8.801, 8.555], [2.556, 8.121, 0.841], [7.456, 0.074, 8.794], [6.718, 2.894, 8.423], [4.521, 2.373, 2.429], [9.32, 10.573, 4.282], [7.758, 6.549, 0.871], [8.519, 5.618, 5.818], [7.541, 9.457, 6.249], [0.487, 4.33, 6.584], [5.419, 7.337, 1.77], [3.81, 7.657, 7.599], [7.753, 4.34, 3.655], [2.288, 0.423, 7.968], [10.148, 4.144, 1.706], [1.561, 7.007, 5.793], [5.216, 4.554, 3.734], [7.738, 8.474, 2.791], [8.872, 1.794, 1.895], [4.478, 4.074, 9.603], [0.211, 0.025, 9.954], [7.668, 7.163, 8.019], [8.943, 1.753, 10.075], [4.21, 4.996, 1.246], [7.073, 1.7, 3.883], [4.766, 0.327, 7.924], [10.149, 1.281, 7.663], [0.711, 10.045, 6.068], [6.022, 10.026, 4.284], [4.189, 9.125, 2.993], [5.505, 1.473, 10.454], [3.893, 2.958, 7.321], [4.428, 6.706, 10.043], [3.327, 0.1, 1.13]], "Ta": [[0.377, 10.518, 8.112], [7.681, 0.195, 5.038], [0.006, 4.617, 8.556], [1.127, 3.536, 4.943], [5.966, 8.227, 3.351], [8.873, 8.258, 1.267], [4.923, 3.015, 0.52], [2.573, 1.548, 1.993], [1.948, 7.109, 7.563], [8.395, 1.939, 8.285], [1.543, 7.352, 2.123], [10.32, 6.23, 5.672]], "Ti": [[3.462, 4.754, 3.269], [8.277, 6.553, 9.697], [3.33, 1.394, 6.707], [5.98, 5.835, 0.687], [7.905, 9.072, 7.957], [3.27, 5.355, 10.316], [0.031, 9.455, 4.62], [3.55, 9.629, 8.031], [6.928, 5.17, 5.004], [9.935, 0.892, 0.592], [4.166, 9.233, 0.922], [5.425, 3.845, 7.642], [5.594, 6.987, 8.411], [0.963, 3.811, 0.981], [5.732, 10.593, 9.53], [4.054, 10.487, 4.37], [9.105, 3.194, 2.917], [5.629, 2.705, 4.17]]}}, "structure_relaxed_by_dft": {"cubic_cell_side_angstrom": 10.724, "positions_angstrom": {"O": [[9.513, 9.953, 1.328], [1.697, 5.488, 0.839], [2.551, 0.612, 3.635], [5.869, 9.67, 0.508], [9.692, 9.24, 7.899], [1.949, 3.433, 2.856], [4.576, 1.475, 5.081], [6.132, 6.893, 4.607], [7.834, 1.361, 6.427], [6.184, 3.56, 5.828], [2.904, 2.864, 0.504], [2.832, 4.416, 4.948], [2.077, 5.534, 8.733], [9.802, 5.635, 9.828], [9.836, 7.913, 4.954], [5.553, 5.636, 7.119], [9.162, 3.71, 8.077], [1.65, 8.775, 8.262], [3.499, 9.952, 5.935], [8.572, 8.324, 10.102], [6.457, 4.029, 0.942], [0.76, 1.678, 1.36], [0.696, 3.495, 9.864], [3.892, 9.558, 9.755], [10.365, 7.223, 1.652], [6.544, 5.749, 9.606], [1.186, 8.792, 3.241], [10.682, 6.491, 7.621], [2.822, 6.445, 3.19], [0.222, 5.284, 4.177], [1.856, 2.025, 5.801], [10.272, 2.671, 4.144], [5.975, 8.769, 8.563], [2.54, 8.081, 0.818], [7.454, 0.075, 8.772], [6.693, 2.889, 8.431], [4.499, 2.346, 2.42], [9.3, 10.569, 4.246], [7.735, 6.53, 0.877], [8.505, 5.603, 5.803], [7.538, 9.417, 6.224], [0.475, 4.329, 6.548], [5.389, 7.325, 1.754], [3.829, 7.637, 7.585], [7.681, 4.301, 3.672], [2.298, 0.431, 7.949], [10.078, 4.107, 1.709], [1.564, 7.017, 5.76], [5.178, 4.534, 3.738], [7.71, 8.469, 2.795], [8.82, 1.742, 1.883], [4.467, 4.086, 9.58], [0.236, 0.037, 9.928], [7.673, 7.131, 7.982], [8.937, 1.765, 10.048], [4.199, 4.976, 1.246], [7.068, 1.696, 3.852], [4.773, 0.319, 7.889], [10.14, 1.305, 7.64], [0.709, 10.036, 6.043], [5.991, 10.003, 4.277], [4.167, 9.105, 2.978], [5.47, 1.463, 10.422], [3.887, 2.967, 7.313], [4.418, 6.705, 10.021], [3.311, 0.07, 1.136]], "Ta": [[0.391, 10.502, 8.081], [7.658, 0.191, 5.016], [0.007, 4.606, 8.521], [1.106, 3.52, 4.904], [5.939, 8.207, 3.354], [8.854, 8.223, 1.282], [4.901, 3.01, 0.53], [2.569, 1.526, 1.987], [1.953, 7.088, 7.534], [8.376, 1.936, 8.261], [1.543, 7.324, 2.128], [10.304, 6.241, 5.639]], "Ti": [[3.429, 4.745, 3.276], [8.271, 6.54, 9.664], [3.334, 1.409, 6.681], [5.972, 5.82, 0.685], [7.906, 9.043, 7.936], [3.252, 5.358, 10.302], [0.036, 9.456, 4.583], [3.557, 9.617, 7.991], [6.898, 5.165, 5.038], [9.915, 0.875, 0.589], [4.163, 9.17, 0.893], [5.415, 3.85, 7.658], [5.594, 6.973, 8.378], [0.923, 3.789, 0.981], [5.742, 10.566, 9.524], [4.021, 10.451, 4.351], [9.022, 3.148, 2.907], [5.632, 2.715, 4.175]]}}, "run_times": ["melt and quench on the learned potential PET-MAD-S 1.6, 6 runs (96 to 99 atoms): 8,002 to 9,063 s each on 4 vCPUs (AMD EPYC).", "r²SCAN+rVV10 relaxation in VASP, 6 runs (96 to 99 atoms): 387 to 942 s each on 16 vCPUs (AMD EPYC, Intel Xeon).", "r²SCAN response to a field in VASP, 4 runs (96 to 99 atoms): 867 to 3,500 s each on 16 vCPUs (AMD EPYC, Intel Xeon).", "r²SCAN+rVV10 force constants in VASP, 4 runs (96 to 99 atoms): 612 to 1,098 s each on 16 vCPUs (AMD EPYC).", "r²SCAN+rVV10 elastic constants in VASP, 6 runs (96 to 99 atoms): 899 to 1,502 s each on 16 vCPUs (AMD EPYC, Intel Xeon).", "HSE06 levels in VASP, 4 runs (96 to 99 atoms): 180 to 254 s each on 16 vCPUs (AMD EPYC, Intel Xeon).", "r²SCAN optical spectrum in VASP, 4 runs (96 to 99 atoms): 537 to 1,248 s each on 16 vCPUs (AMD EPYC, Intel Xeon)."]}